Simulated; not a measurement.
{"formula": "TiOs", "space_group": "Pm-3m", "property": "relaxed structure and ground state", "method": {"name": "MS2", "program": "VASP 6.6.1", "in_general": "The crystal is relaxed with density functional theory in VASP, a plane-wave PAW code, using MS2, a meta-GGA functional, with spin. DFT starts from a learned potential's guess (PET-MAD or PET-OMat) where that lies near the starting structure, and from the starting structure too where the guess goes far. A few collinear magnetic orders are tried wherever a moment survives, and the relaxation keeps the starting symmetry unless such an order lowers it. All this is at 0 K, for perfectly ordered crystals, without zero-point energy, spin–orbit coupling, a Hubbard U or long-range dispersion forces. VASP gives the energies, forces and stresses, and our own optimiser moves the atoms and the cell, with the stress corrected for the finite cutoff. In our tests, runs on one structure settled in states up to 0.17 eV per atom apart, and volumes were up to 8% too small."}, "values": {"volume_Å3_per_atom": 14.45, "density_g_per_cm3": 13.68, "formation_energy_eV_per_atom": -0.728, "band_gap_eV": 0.0, "magnetic_order": "none"}, "structure": {"cell": {"a": 3.069}, "sites": [["Ti", "1a", 0, 0, 0], ["Os", "1b", 0.5, 0.5, 0.5]], "relaxed_in": "MS2", "starting_structure": "a measured one from the Crystallography Open Database", "before_relaxation": {"space_group": "Pm-3m", "cell": {"a": 3.08}, "sites": [["Ti", "1a", 0, 0, 0], ["Os", "1b", 0.5, 0.5, 0.5]]}}, "measured": ["Measured at an unlisted temperature: a = 3.080 Å (Russian Metallurgy, page 147, 1971; COD 1537945). The relaxed volume is 1.1% smaller."], "notes_on_the_results": {"notes": ["Relaxed TiOs: space group Pm-3m, 2 atoms in the primitive cell, 14.45 Å³ per atom, 13.68 g/cm³", "Neighbours: Ti has 8 Os at 2.66 Å and 6 Ti at 3.07 Å. Os has 8 Ti at 2.66 Å and 6 Os at 3.07 Å.", "Formation energy: −0.728 eV per atom, from hcp Ti (space group P6_3/mmc) and hcp Os (space group P6_3/mmc).", "Magnetism: no moments. No lower state came from starting with parallel spins.", "Band gap (MS2): none, so it is a metal. Its electrons could fill whole bands, but these overlap the next by at least 1.28 eV. The density of states at the Fermi level, averaged over about 0.1 eV, is 0.17 per eV per atom."]}, "run_times": {"this_calculation": ["VASP, MS2 single point, 3 runs (2 atoms, light settings): from 19 s (1,372 k-points) to 36 s (1,372 k-points, spin-polarised) on 4 vCPUs (AMD EPYC), summing to 83 s.", "The learned potential PET-OMat, finite-difference Hessian to precondition DFT's relaxation, 2 runs (2 atoms): 7 to 8 s each on 4 vCPUs.", "VASP, MS2 relaxation, 2 runs (2 atoms): 41 s (1,458 k-points, 2 steps) and 92 s (3,456 k-points, 3 steps) on 4 vCPUs (AMD EPYC).", "VASP, MS2 single point with band energies (2 atoms, 1,458 k-points, bands at 140 k-points): 40 s on 4 vCPUs (AMD EPYC).", "Together these used 18 vCPU-minutes."]}}